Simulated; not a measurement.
{"formula": "Bi12SnO20", "space_group": "I23", "property": "surface energy and band edges", "of": {"face": "(1 0 0)", "termination": "2 O, with 2 O at 0.58 Å and 4 Bi at 0.69 Å beneath it as cut"}, "method": {"name": "r²SCAN on a slab, with HSE06 for the band edges that are marked so", "program": "dft", "known_error": "In our tests on ten faces, ionisation energies were on average 0.4 eV off in HSE06 and 0.8 in r²SCAN, and up to 1.1 and 1.7 too low (MgO), and seven faces' affinities 0.3 and 0.4 eV off on average, and up to 0.9 and 1.2; the surface energy is untested."}, "notes": ["The cut parts a slightly buckled plane of atoms, and a face that ends in the whole plane can have very different values.", "The cut breaks 11.4 Bi–O (2.07 to 2.60 Å) bonds per nm², for the two new faces together.", "The slab is bare and stoichiometric. A learned potential (PET-OMat) chose its cut and starting positions, from which r²SCAN relaxed it, with its middle held. A reconstruction may have been missed.", "The remaining notes are on the crystal's structure and ground state.", "With spin–orbit coupling a gap in r²SCAN is usually too narrow, so it needn't be nearer the real one than the gap without."], "caution": "Some of these results are doubtful; see the notes after them.", "values": {"surface_energy_J_per_m2": 0.61, "ionisation_energy_eV": 4.82, "electron_affinity_eV": 1.97, "ionisation_energy_hse06_eV": 5.24, "electron_affinity_hse06_eV": 1.73, "gap_at_face_eV": 2.85, "tensile_surface_stress_averaged_over_directions_N_per_m": -0.6, "outer_atoms_move_out_from_slab_middle_A": {"O": -0.45}}, "structure": {"cell": {"a": 10.26}, "sites": [["Bi", "24f", 0.0153, 0.1767, 0.3198], ["Sn", "2a", 0, 0, 0], ["O", "8c", 0.1888, 0.1888, 0.1888], ["O", "8c", 0.3894, 0.3894, 0.3894], ["O", "24f", 0.0119, 0.3661, 0.7455]], "relaxed_in": "r²SCAN", "starting_structure": "a calculated one from the Materials Cloud three-dimensional crystals database, as copied in the data set Massive Atomic Diversity", "slab": {"atoms": 99, "thickness_A": 15.4, "surface_cell": {"a": 10.26, "b": 10.26, "gamma": 90.0}}}, "ground_state": {"method": "r²SCAN", "program": "dft", "energy_above_hull_meV_per_atom": 16, "magnetic_order": "none"}, "notes_on_the_results": {"notes": ["Relaxing forms new Bi–O bonds of 2.09 Å in place of severed ones.", "It moves O atoms by up to 1.8 Å, so the values are of a face that has rearranged, and may no longer end as it was cut.", "The surface stress isn't converged with thickness: a thinner slab gives -0.8 N/m.", "The values leave out spin–orbit coupling, which takes the crystal's gap from 2.85 to 2.57 eV, and can move both band edges.", "The remaining notes are on the crystal's structure and ground state.", "The ground state's band edges weren't searched for again with spin–orbit coupling, so its gap with that may be too wide.", "Without spin–orbit coupling, a wide gap in r²SCAN of an oxide of Bi is typically within about 10% of the measured edge of absorption."]}, "run_times": {"this_property": ["The learned potential PET-OMat, first guess at the structure, which DFT may not use (33 atoms): 13 s on 4 vCPUs (AMD EPYC).", "The learned potential PET-OMat, screening and relaxations of candidate slabs, 7 runs: from 17 s (at most 128 atoms) to 7.8 min (at most 200 atoms, 6 faces) on 16 vCPUs (AMD EPYC), summing to 24 min.", "r²SCAN single point, 16 runs: from 19 s (66 atoms, 4 k-points, cell with vacuum) to 15 min (165 atoms, 28 k-points, cell with vacuum) on 16 vCPUs (AMD EPYC), summing to 51 min.", "r²SCAN single point, 4 runs (33 atoms): from 37 s (32 k-points) to 63 s (36 k-points) on 4 vCPUs (AMD EPYC), summing to 3.2 min.", "r²SCAN relaxation in a fixed cell, 8 runs (cell with vacuum): from 25 s (66 atoms, 4 k-points, 6 steps) to 4.0 min (198 atoms, 2 k-points, 9 steps) on 16 vCPUs (AMD EPYC), summing to 15 min.", "r²SCAN single point with band energies, 4 runs (cell with vacuum): from 2.1 min (99 atoms, 4 k-points, bands at 12 k-points) to 8.0 min (198 atoms, 4 k-points, bands at 10 k-points) on 16 vCPUs (AMD EPYC), summing to 19 min.", "r²SCAN single point with band energies (33 atoms, 3×3×3 k-mesh, bands at 1 k-point): 14 s on 4 vCPUs (AMD EPYC).", "HSE06 single point with band energies (33 atoms, 3×3×3 k-mesh, bands at 1 k-point): 80 s on 16 vCPUs (AMD EPYC).", "HSE06 single point, 2 runs (66 atoms, 4 k-points, cell with vacuum): 26 to 74 min each on 16 vCPUs (AMD EPYC).", "HSE06 single point (132 atoms, 2 k-points, cell with vacuum): 82 min on 32 vCPUs (Intel Xeon).", "Together these used 100 vCPU-hours.", "These runs were for 6 cuts of its faces together."]}}